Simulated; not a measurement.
{"formula": "C22H32N2NiO10", "space_group": "P1", "property": "magnetic ground state among collinear orders", "method": {"name": "r²SCAN+rVV10", "program": "dft", "known_error": "On insulators without a U in our tests, it told rightly whether a magnet has a net moment or is an antiferromagnet in 124 of 135, missed measured ordered moments by 0.4 μB on average, and gave an order to 9 of 22 that really have none. Its competing phases and elements may have used any of our builds. Put on one zero, their energies agreed within 0.13 meV per atom in nine of ten, but about one magnetic run in fifty ended in another state."}, "notes": ["The moments are spins alone, and a site's is that within a sphere whose radius is about 0.4 of its atom's shortest bond.", "A label such as N1 counts that element's sites, in the structure's order.", "Without a U, the gap in r²SCAN+rVV10 of a compound with moments on an open d shell can be several times too narrow."], "caution": "Some of these results are doubtful; see the notes after them.", "values": {"magnetic_order": "ferromagnetic", "kind_of_order_is_decided_in_this_method": false, "net_moment_μB_per_formula_unit": 2.0, "magnetisation_T": 0.042, "site_moments_μB": {"N1": 0.05, "N2": 0.05, "Ni": 1.63, "O2": 0.04, "O9": 0.04}, "list_of_orders": [{"order": "spins opposed in all of the Ni–Ni pairs at 7.05 Å, all at 7.31 Å and none at 11.14 Å", "energy_meV_per_magnetic_atom": -0.1}, {"order": "spins opposed in all of the Ni–Ni pairs at 7.05 Å, all at 7.31 Å and all at 11.14 Å", "energy_meV_per_magnetic_atom": -0.1}, {"order": "spins opposed in none of the Ni–Ni pairs at 7.05 Å, all at 7.31 Å and none at 11.14 Å", "energy_meV_per_magnetic_atom": -0.1}, {"order": "spins opposed in none of the Ni–Ni pairs at 7.05 Å, all at 7.31 Å and all at 11.14 Å", "energy_meV_per_magnetic_atom": -0.1}, {"order": "parallel spins", "energy_meV_per_magnetic_atom": 0}]}, "structure": {"cell": {"a": 7.312, "b": 7.047, "c": 11.145, "alpha": 75.88, "beta": 86.17, "gamma": 85.92}, "sites": [["N", "1a", -0.0059, -0.0057, 0], ["N", "1a", 0.2015, 0.1753, 0.2917], ["H", "1a", 0.0585, 0.4516, 0.2639], ["H", "1a", 0.059, 0.0586, 0.8059], ["H", "1a", 0.1387, 0.1066, 0.4857], ["H", "1a", 0.1792, 0.8001, 0.4018], ["H", "1a", 0.182, 0.7573, 0.9896], ["H", "1a", 0.2253, 0.577, 0.8296], ["H", "1a", 0.2619, 0.432, 0.3467], ["H", "1a", 0.2773, 0.4505, 0.1843], ["H", "1a", 0.3262, 0.7928, 0.629], ["H", "1a", 0.3552, 0.0397, 0.9133], ["H", "1a", 0.3865, 0.2669, 0.0203], ["H", "1a", 0.4179, 0.0379, 0.4086], ["H", "1a", 0.4543, 0.0778, 0.7029], ["H", "1a", 0.4864, 0.2065, 0.2739], ["H", "1a", 0.496, 0.6527, 0.4673], ["H", "1a", 0.4612, 0.7448, 0.0712], ["H", "1a", 0.5457, 0.548, 0.0397], ["H", "1a", 0.6225, 0.3612, 0.418], ["H", "1a", 0.6301, 0.78, 0.867], ["H", "1a", 0.6765, 0.6112, 0.2579], ["H", "1a", 0.7037, 0.4754, 0.8209], ["H", "1a", 0.7307, 0.9151, 0.0731], ["H", "1a", 0.7639, 0.4205, 0.2166], ["H", "1a", 0.7324, 0.0648, 0.9217], ["H", "1a", 0.8466, 1.027, 0.588], ["H", "1a", 0.8331, 0.8865, 0.298], ["H", "1a", 0.8507, 0.3064, 0.6657], ["H", "1a", 0.9481, 0.181, 0.3906], ["H", "1a", 0.9658, 0.7465, 0.927], ["H", "1a", 1.002, 0.4956, 0.4729], ["H", "1a", 0.9865, 0.2624, 0.8673], ["H", "1a", 0.9861, 0.6964, 0.0904], ["Ni", "1a", 0.1052, 0.0787, 0.1454], ["C", "1a", 0.0343, 0.7858, 1.0013], ["C", "1a", 0.0464, 0.8817, 0.4046], ["C", "1a", 0.0688, 0.1241, 0.8847], ["C", "1a", 0.0784, 0.0938, 0.4005], ["C", "1a", 0.1995, 0.3908, 0.2705], ["C", "1a", 0.2642, 0.1733, 0.8958], ["C", "1a", 0.2944, 0.5152, 0.7578], ["C", "1a", 0.3297, 0.313, 0.7782], ["C", "1a", 0.3511, 0.6351, 0.6447], ["C", "1a", 0.3913, 0.0911, 0.3103], ["C", "1a", 0.4197, 0.2338, 0.6864], ["C", "1a", 0.4426, 0.5578, 0.5524], ["C", "1a", 0.446, 0.9306, 0.2443], ["C", "1a", 0.4791, 0.3552, 0.5741], ["C", "1a", 0.7525, 0.2144, 0.0663], ["C", "1a", 0.7706, 0.7611, 0.7135], ["C", "1a", 0.7729, 0.5577, 0.7371], ["C", "1a", 0.7951, 0.0397, 0.011], ["C", "1a", 0.8538, 0.8689, 0.6038], ["C", "1a", 0.854, 0.4643, 0.649], ["C", "1a", 0.939, 0.7737, 0.5177], ["C", "1a", 0.9368, 0.5699, 0.5401], ["O", "1a", 0.2575, 0.257, 0.0016], ["O", "1a", 0.3356, 0.8906, 0.1718], ["O", "1a", 0.5171, 0.6875, 0.0051], ["O", "1a", 0.5759, 0.2674, 0.4936], ["O", "1a", 0.6022, 0.8479, 0.2636], ["O", "1a", 0.5948, 0.2973, 0.0566], ["O", "1a", 0.6902, 0.8635, 0.7927], ["O", "1a", 0.7208, 0.4744, 0.287], ["O", "1a", 0.8771, 0.2667, 0.1233], ["O", "1a", 0.9678, 0.8765, 0.2893]], "relaxed_in": "r²SCAN+rVV10", "starting_structure": "a measured one from the Crystallography Open Database"}, "ground_state": {"method": "r²SCAN+rVV10", "program": "dft", "energy_above_hull_meV_per_atom": 144}, "notes_on_the_results": {"notes": ["By their coarse meshes of k-points, the list's energies can be several meV off.", "Its volume ends 6% smaller than in the measured structure from which it began. The calculation leaves out thermal and zero-point expansion.", "The magnetic order is undecided, since the lowest states are too close to rank with confidence. One of them has opposed spins and no net moment, and the values are for another. The spins lie 7.0 Å or more apart and hardly couple, so they would be paramagnetic at all but the lowest temperatures.", "No state is clearly lower than this one, of those found from nine collinear starts. The list's distances and energies, per Ni, are from rougher runs with fewer k-points, on the structure relaxed from parallel spins. With the full k-points, and relaxed only where that promised a gain, the best other state lies 0.1 meV per Ni lower. That is so slight that parallel spins are shown by convention. The gap depends on the order: in r²SCAN+rVV10 and on the same k-points, another state, with opposed spins and no net moment, has a gap that is 0.06 eV wider. The list leaves out further states, from 0.0 up.", "Removing the spin costs 1.8 eV with no atom moved, so that wasn't relaxed."]}}